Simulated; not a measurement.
{"formula": "MnAu2Zn", "space_group": "P4/mmm", "property": "altermagnetism and spin splitting", "method": {"name": "r²SCAN", "program": "dft", "known_error": "Its classing of a given order agreed with a second analysis for all 137 antiferromagnets in our tests, so it is as sure as the calculated order and structure."}, "notes": ["The values leave out spin–orbit coupling.", "The remaining notes are on the crystal's structure and ground state.", "r²SCAN can give a metal moments that are too large, or that the real one lacks, and can choose the wrong order."], "values": {"is_altermagnet": false, "largest_spin_moment_within_a_sphere_μB": 4.15}, "structure": {"cell": {"a": 4.35, "c": 3.39}, "sites": [["Mn", "1a", 0, 0, 0], ["Au", "2e", 0, 0.5, 0.5], ["Zn", "1c", 0.5, 0.5, 0]], "relaxed_in": "r²SCAN", "starting_structure": "a calculated one from the Alexandria database"}, "ground_state": {"method": "r²SCAN", "program": "dft", "energy_above_hull_meV_per_atom": 1, "magnetic_order": "antiferromagnetic"}, "notes_on_the_results": {"notes": ["In the calculated order, spins are parallel out to 3.39 Å, and opposed in all of the Mn–Mn pairs at 4.35 Å and in all at 5.52 Å. The real crystal's pattern can be another.", "It isn't an altermagnet, since a translation takes one spin's atoms to the other's, which makes the two spins' bands the same at every k-point. None of the orders that were searched is one."]}}